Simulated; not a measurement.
{"formula": "AuScSnTe3", "space_group": "P2_1/m", "property": "refractive index and optical absorption", "method": {"name": "r²SCAN+rVV10 by independent particles, moved to HSE06's gap, without excitons, local fields, phonons or spin–orbit coupling", "program": "dft", "known_error": "In our tests on 54 crystals with direct gaps over 1.2 eV, it missed the refractive index measured below the gap by 3% on average, while Abbe numbers were about a quarter too high, and absorption near the edge was often only half the measured."}, "notes": ["If p, d or f levels of Au and Te form a band edge, spin–orbit coupling mixes them, which can brighten a weak or forbidden transition, though not one that parity forbids, and can shrink the spread between polarisations.", "The remaining notes are on the crystal's structure and ground state.", "Without spin–orbit coupling, a narrow gap in r²SCAN+rVV10 of a compound of Sb, Te, Hg or Tl can be too wide as well as too narrow."], "caution": "Some of these results are doubtful; see the notes after them.", "structure": {"cell": {"a": 8.104, "b": 4.185, "c": 10.332, "beta": 107.69}, "sites": [["Au", "2e", 0.1063, 0.25, 0.0992], ["Sc", "2e", 0.7151, 0.25, 0.6807], ["Sn", "2e", 0.3014, 0.25, 0.7866], ["Te", "2e", 0.0484, 0.25, 0.343], ["Te", "2e", 0.5667, 0.25, 0.3783], ["Te", "2e", 0.7021, 0.25, 0.9649]], "relaxed_in": "r²SCAN+rVV10", "starting_structure": "a calculated one from the Alexandria database"}, "values": {"refractive_index_at_long_wavelengths": 4.18, "electronic_permittivity": 17.4, "refractive_index_at_589_nm": 5.38, "refractive_index_at_589_nm_by_polarisation": {"along b": 4.99, "at 43° from c": 5.23, "at 26° from a": 5.91}, "birefringence_at_long_wavelengths": 0.48, "birefringence_at_589_nm": 0.928, "abbe_number": null, "onset_of_direct_absorption_at_1_per_μm_eV": 0.87, "onset_above_band_gap_eV": 0.19, "onset_of_direct_absorption_at_10_per_μm_eV": 1.6, "direct_absorption_at_589_nm_per_μm": 38, "efficiency_of_an_ideal_solar_cell_0.5_μm_thick_by_direct_absorption_percent": 18.6}, "ground_state": {"method": "r²SCAN+rVV10", "program": "dft", "energy_above_hull_meV_per_atom": 72, "magnetic_order": "none"}, "notes_on_the_results": {"notes": ["Every transition is moved up by 0.36 eV, which makes the least direct gap 0.84 eV, as in HSE06. The band gap in HSE06 is 0.67 eV, and without phonons nothing is absorbed between the two.", "The transition across r²SCAN+rVV10's least direct gap, at Γ, is weak: its Kane energy 2|p|²/m is 0.41 eV, as a mean over polarisations. The first transition at that point whose mean Kane energy is 1 eV or more lies 0.59 eV higher.", "Some polarisation reaches 1 per μm at 0.84 eV, and at 1.16 eV all of them do, a spread of 0.32 eV. The first polarisation lies along b and the last at 29° from c, 90° apart.", "Up to 8 eV, the mean ε₂, smoothed by 0.1 eV, has a peak of 26 at 2.6 eV.", "Light of 589 nm lies above the direct gap, so the index there is the real part of a complex one, which we haven't tested and which can change fast with the wavelength. The mean index doesn't rise from 656 nm to 486, where it is 5.41 and 4.61, so it has no Abbe number.", "Sunlight (AM1.5G) offers 61.1 mA/cm² above the band gap of 0.67 eV, of which a film 500 nm thick on a mirror, with no reflection at its front, absorbs 51.3 by direct transitions. With only the radiative loss of a perfect absorber with that gap, a film's efficiency would be 18.6%.", "Spin–orbit coupling, which is left out, narrows the least direct gap by 0.10 eV, and may move the onsets by as much.", "The onsets share the error of HSE06's gap. In our tests on 27 semiconductors to which it gave under 1 eV, HSE06 missed the measured gap by 0.2 eV on average."]}, "run_times": {"this_property": ["HSE06 single point with band energies (12 atoms, 48 k-points, bands at 6 k-points): 38 s on 16 vCPUs (AMD EPYC).", "r²SCAN+rVV10 single point with independent-particle optics (12 atoms, 120 k-points, 60-point k-mesh for the optics, 162 bands, k·p interpolation between the k-points): 33 s on 16 vCPUs (AMD EPYC).", "r²SCAN+rVV10 single point with independent-particle optics (12 atoms, 120 k-points, 1 k-point for the optics, 26 empty bands): 24 s on 16 vCPUs (AMD EPYC).", "Together these used 25 vCPU-minutes."]}}